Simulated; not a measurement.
{"formula": "Al7BN8", "space_group": "Cm", "property": "point defect", "of": {"defect": "Si on B's site"}, "method": {"name": "HSE06 supercell at one k-point, with the atoms relaxed from where r²SCAN left them after a search in PBEsol, and corrected for its size, with r²SCAN's changes of energy in a larger supercell of 240 atoms", "program": "VASP 6.6.1, with our DFT code for the band gap and the permittivities, and pydefect 0.10.1 for the correction", "known_error": "Twenty donors' levels were 0.13 eV from measured ones on average, but the eight deeper than 0.1 eV were 0.3 off and the worst 1.2; those tests had no larger supercell and no relaxation in the hybrid."}, "notes": ["Charges from +1 to −1 were calculated, in a supercell of 96 atoms whose images lie 9.8 Å apart. There, at one mean-value k-point, away from Γ, VASP relaxed eleven defect structures with PBEsol, and then, with r²SCAN, the best at each charge that the defect held. A relaxation stops, often at its first step in the second functional, once it is predicted to gain under 4 meV more in the first or 8 meV in the second, and that gain is counted. One that runs out of steps may have up to 50 meV left. The size correction (after Kumagai and Oba) uses a static permittivity of 8.9 to 9.6 by axis.", "Only the nearest neighbours are listed, so longer bonds may be left out.", "The remaining notes are on the crystal's structure and ground state.", "The gap in r²SCAN is typically 20 to 30% too narrow, by our tests."], "caution": "Some of these results are doubtful; see the notes after them.", "values": {"host_band_gap_eV": 5.06, "stable_charges": null, "transition_levels": [{"charges": "+1/-1", "above_valence_band_eV": null, "below_conduction_band_eV": null}]}, "structure": {"cell": {"a": 9.765, "b": 6.091, "c": 7.182, "beta": 132.7}, "sites": [["Al", "2a", 0, 0, 0], ["Al", "2a", 0.0951, 0, 0.6771], ["Al", "2a", 0.5158, 0, 0.004], ["Al", "4b", 0.2637, 0.2519, 0.5113], ["Al", "4b", 0.3422, 0.2446, 0.1726], ["B", "2a", 0.5887, 0, 0.6741], ["N", "2a", 0.3235, 0, 0.0039], ["N", "2a", 0.4203, 0, 0.6709], ["N", "2a", 0.7938, 0, 0.9766], ["N", "2a", 0.9055, 0, 0.6749], ["N", "4b", 0.0727, 0.2707, 0.5221], ["N", "4b", 0.1504, 0.2458, 0.1743]], "relaxed_in": "r²SCAN", "starting_structure": "an ordered model of a disordered alloy, made by putting other elements into a structure from the Materials Project or the Crystallography Open Database and relaxing it with the learned potential PET-OMat"}, "ground_state": {"method": "r²SCAN", "program": "our DFT code", "energy_above_hull_meV_per_atom": 136, "magnetic_order": "none"}, "notes_on_the_results": {"notes": ["VASP then relaxed the perfect cell and three of the defect's structures in HSE06, on the same lattice. The perfect cell's atoms moved by up to 0.01 Å, which gained 0.01 eV, and the defect's structures were given the same moves beforehand. The valence-band top is the perfect cell's highest level, moved by r²SCAN's step from its k-point to the true top. The gap of 5.06 eV is HSE06's by our DFT code on r²SCAN's structure, less the 0.03 eV by which relaxing narrowed it at the cell's k-point.", "The study in r²SCAN has these doubts. At a charge of −1, but for the move of the conduction-band bottom to HSE06's, electrons are bound hardly more deeply than in the perfect crystal, if at all, and may lie on the host. So that charge isn't counted. Whether a charge more negative than 0 is stable isn't known, since that turns on an energy that this method can't give. The hybrid started only from its structures, so a level beside a charge of −1 isn't settled here either.", "With r²SCAN, VASP also relaxed the states that are stable or nearly so in a larger supercell, of 240 atoms whose images lie 14.4 Å apart, and corrected them likewise. That changed their energies by −0.01 eV at +1 and +0.12 eV at −1. HSE06 wasn't run in that cell, and its energies at those charges are given the same changes.", "As the Fermi level rises through the gap, the defect's charge seems to go from +1 to −1. (+1/−1) isn't settled: at a charge of 0, the search for a trapped electron found only one that has at most a quarter of its orbital on any one atom, and whose depth this method can't give. Whatever that state's energy, the charges +1 and −1 cross 4.55 eV above the valence-band top and 0.50 eV below the conduction-band bottom, so the donor level is at least that deep. The charge of −1 may not be stable at all, since the state at a charge of 0 may lie lower.", "Counting from the valence-band top, the study from r²SCAN's energies, in HSE06's gap of 5.09 eV on r²SCAN's structure, has (+1/−1) unsettled at 4.69 eV. Not all of that study's levels are settled.", "At a charge of +1, it has 4 N at 1.78 Å, where B had 4 N at 1.63 to 1.71 Å. At a charge of −1, it has 4 N at 1.75 to 1.79 Å, where B had 4 N at 1.63 to 1.71 Å.", "The defect's own relaxation in HSE06 gained 0.01 eV at +1 and 0.02 eV at −1.", "These further numbers aren't settled. A state at a charge of 0 isn't counted, since a carrier is held only weakly or loosely, and a distortion that wasn't calculated might trap it. If it is counted, then by HSE06's own states, at +1, 0 and −1, the metastable (+1/0) lies 0.45 eV below the conduction-band bottom, and the uncounted state at a charge of 0 misses being stable by 0.06 eV.", "HSE06 often makes so wide a gap too narrow, by a few tenths of an eV or, in the widest, by over 2 eV, so levels may lie further from one edge or both than is given, and one just inside the true gap may be missed."]}, "run_times": {"this_property": ["Our DFT code, r²SCAN single point (16 atoms, 4×4×4 k-mesh): 10 s on 4 vCPUs (AMD EPYC).", "Our DFT code, HSE06 single point (16 atoms, 32 k-points): 18 s on 16 vCPUs (AMD EPYC).", "Our DFT code, r²SCAN single point with band energies (16 atoms, 108 k-points, bands at 4 k-points): 11 s on 4 vCPUs (AMD EPYC).", "Our DFT code, r²SCAN DFPT Γ-point phonons, permittivity and Born charges with their ground state (16 atoms, 4×4×4 k-mesh, further k-points of its own for the field's response): 24 s on 16 vCPUs (AMD EPYC).", "pydefect, finite-size charge corrections, 22 runs: 2 to 3 s each on 4 vCPUs, summing to 51 s.", "Its runs, timed or not, include those on the perfect crystal, and the semilocal search for the defect's structures."]}}